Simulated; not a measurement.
{"formula": "Ca5Sn2Sb6", "space_group": "Pbam", "property": "relaxed structure and formation energy", "method": {"name": "r²SCAN+rVV10", "program": "dft"}, "notes": ["The values with spin–orbit coupling rest on a further run, with no atom moved. All the others leave it out.", "The hull is built from a list of measured and predicted phases of these elements, in the same method. Most of those were relaxed by a learned potential and then loosely by DFT, which in a few left the potential's cell as it was.", "A label such as Ca1 counts that element's sites, in the structure's order.", "The formation energy is relative to fcc Ca, grey Sn and rhombohedral Sb.", "Our list of phases has no other structure of this formula, so none was compared.", "Its band edges weren't searched for again with spin–orbit coupling, so its gap with that may be too wide. Its two gaps alone don't show whether spin–orbit coupling has inverted the bands."], "caution": "Some of these results are doubtful; see the notes after them.", "structure": {"cell": {"a": 12.285, "b": 14.587, "c": 4.418}, "sites": [["Ca", "2a", 0, 0, 0], ["Ca", "4g", 0.1282, 0.2349, 0], ["Ca", "4g", 0.1301, 0.56, 0], ["Sn", "4h", 0.2228, 0.8921, 0.5], ["Sb", "4g", 0.1251, 0.7976, 0], ["Sb", "4h", 0.0488, 0.3725, 0.5], ["Sb", "4h", 0.1723, 0.0809, 0.5]], "relaxed_in": "r²SCAN+rVV10", "before_relaxation": {"source": "a guess, made by putting other elements into another crystal's structure, and relaxing or resizing it with learned potentials", "space_group": "Pbam", "cell": {"a": 12.737, "b": 14.258, "c": 4.468}, "sites": [["Ca", "2a", 0, 0, 0], ["Ca", "4g", 0.1305, 0.2409, 0], ["Ca", "4g", 0.1345, 0.5587, 0], ["Sn", "4h", 0.2094, 0.8868, 0.5], ["Sb", "4g", 0.1194, 0.791, 0], ["Sb", "4h", 0.0681, 0.3886, 0.5], ["Sb", "4h", 0.1667, 0.0814, 0.5]]}}, "values": {"formation_energy_eV_per_atom": -0.853, "energy_above_hull_meV_per_atom": 0, "cohesive_energy_eV_per_atom": 3.53, "band_gap_eV": 0.23, "gap_is_direct": false, "least_direct_gap_eV": 0.37, "density_g_per_cm3": 4.9, "volume_Å3_per_atom": 30.45, "magnetic_order": "none", "formation_energy_with_spin_orbit_eV_per_atom": -0.853, "band_gap_with_spin_orbit_eV": 0.14, "least_direct_gap_with_spin_orbit_eV": 0.18, "dimensions_of_bonding": 3, "is_polar": false, "nearest_neighbours_Å": {"Sn–Sb": 2.82, "Ca–Sb": 3.14}, "neighbours": {"Ca1": "6 Sb (4 at 3.28 and 2 at 3.33 Å), 2 Ca at 3.77 Å and 4 Sn at 3.85 Å", "Ca2": "6 Sb at 3.14 to 3.20 Å, 2 Sn at 3.67 Å and 1 Ca at 3.77 Å", "Ca3": "7 Sb at 3.27 to 3.65 Å, 1 Ca at 3.64 Å and 2 Sn at 3.76 Å", "Sn": "4 Sb (2 at 2.82 and 2 at 2.87 Å) and 6 Ca (2 at 3.67, 2 at 3.76 and 2 at 3.85 Å)", "Sb1": "2 Sn at 2.87 Å and 4 Ca at 3.15 to 3.47 Å", "Sb2 and Sb3": "1 Sn at 2.82 Å and 6 Ca at 3.14 to 3.65 Å"}, "shortest_distances_of_other_pairs_Å": {"Sb–Sb": 3.91}, "lowest_mixture_of_other_formulas": [{"formula": "CaSb", "space_group": "P-62m", "share_of_atoms": 0.615, "formation_energy_eV_per_atom": -1.09, "structure_is_by_analogy": true}, {"formula": "CaSn2Sb2", "space_group": "R-3m", "share_of_atoms": 0.385, "formation_energy_eV_per_atom": -0.464, "structure_is_from": "Alexandria"}], "energy_above_that_mixture_meV_per_atom": -3}, "notes_on_the_results": {"notes": ["DFT reaches this structure both by itself and after a learned potential has taken the relaxation's first steps. No distortion of lower symmetry was looked for, except any that an order of spins or orbitals brings, so the crystal may be unstable against one.", "With a gap as narrow as this crystal's, r²SCAN+rVV10 can put the wrong valley lowest, as it does in Ge.", "No moments survive from a start with parallel spins.", "The band gap is indirect, from a point near k = (0, 0, 0.11) to a point near k = (0.24, 0.26, 0). At their nearest, the two edges' k-points lie 0.23 Å⁻¹ apart. The least direct gap lies at Γ. Here k is in the reciprocal axes of the conventional cell.", "In r²SCAN+rVV10, a gap as narrow as this crystal's is often half the real one, or less."], "on_the_method": {"known_error": "On compounds with a large volume per atom in our tests, it missed measured formation enthalpies by 0.06 eV per atom and volumes by 1.7% on average. Its competing phases and elements may have used any of our builds. Put on one zero, their energies agreed within 0.13 meV per atom in nine of ten, but about one magnetic run in fifty ended in another state."}}, "run_times": {"relaxation_and_ground_state": ["The learned potential PET-MAD, first guess at the structure, which DFT may not use (26 atoms): 11 s on 4 vCPUs (AMD EPYC).", "r²SCAN+rVV10 single point, 4 runs (26 atoms): from 12 s (20 k-points, spin-polarised, light settings) to 25 s (12 k-points, spin-polarised) on 16 vCPUs (Intel Xeon), summing to 72 s.", "r²SCAN+rVV10 single point, 2 runs (26 atoms, 20 k-points): 31 s (light settings) and 35 s on 4 vCPUs (Intel Xeon).", "r²SCAN+rVV10 relaxation, 3 runs (26 atoms): from 21 s (24 k-points, 6 steps) to 40 s (24 k-points, 11 steps) on 16 vCPUs (Intel Xeon), summing to 92 s.", "r²SCAN+rVV10 single point with band energies, 3 runs (26 atoms, 32 k-points): from 29 s (bands at 21 k-points) to 56 s (bands at 71 k-points) on 16 vCPUs, summing to 2.0 min.", "r²SCAN+rVV10+SOC single point with band energies (26 atoms, 20 k-points, bands at 14 k-points): 67 s on 16 vCPUs (Intel Xeon).", "Together these used 98 vCPU-minutes."]}}